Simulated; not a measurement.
{"formula": "MgB7", "space_group": "Imma", "property": "infrared spectrum", "method": {"name": "r²SCAN, from the harmonic vibrations at Γ and the Born charges", "program": "dft", "known_error": "In our tests of r²SCAN on 200 measured infrared and Raman lines of 41 crystals, half of the frequencies were within 1.6% and nine in ten within 7%, soft ones worst, but no intensity was compared with a measurement."}, "notes": ["By symmetry, the optical modes are 13Ag + 9B1g + 10B2g + 13B3g, seen in Raman spectra alone; 14B1u + 13B2u + 11B3u, seen in infrared spectra alone; and 10Au, seen in neither.", "The lines are at their harmonic, transverse frequencies. Stability away from Γ wasn't calculated. Only some are described one by one, mostly the strongest. Intensities are areas, averaged over directions and for a mole of the formula as it's written. A relative one has the largest as 100, and is null where symmetry forbids the line. Brackets give the direction of the field that is absorbed. Only the main shares of the kinetic energy are given. A line with no motion named may still stretch bonds.", "The remaining notes are on the crystal's structure and ground state.", "The gap in r²SCAN is typically 20 to 30% too narrow, by our tests."], "caution": "Some of these results are doubtful; see the notes after them.", "structure": {"cell": {"a": 5.957, "b": 10.436, "c": 8.1}, "sites": [["Mg", "4c", 0.25, 0.25, 0.25], ["Mg", "4e", 0, 0.25, 0.6348], ["B", "8h", 0, 0.0825, 0.1761], ["B", "8h", 0, 0.1411, 0.3843], ["B", "8h", 0, 0.1662, 0.9755], ["B", "16j", 0.1557, 0.0637, 0.8368], ["B", "16j", 0.2468, 0.078, 0.0447]], "relaxed_in": "r²SCAN", "starting_structure": "a measured one from the Crystallography Open Database"}, "values": {"infrared_active_lines": 38, "strongest_line_cm-1": 991, "its_intensity_km_per_mol": 281, "total_intensity_km_per_mol": 1632, "highest_polar_longitudinal_frequency_cm-1": 1010, "lines": [{"frequency_cm-1": 45, "symmetry": "B3u (∥ a)", "relative_intensity": 48, "raman_active": false, "kinetic_energy": "Mg 90%"}, {"frequency_cm-1": 168, "symmetry": "B2u (∥ b)", "relative_intensity": 63, "raman_active": false, "kinetic_energy": "Mg 90%"}, {"frequency_cm-1": 196, "symmetry": "B3u (∥ a)", "relative_intensity": 21, "raman_active": false, "kinetic_energy": "Mg 95%"}, {"frequency_cm-1": 246, "symmetry": "B1u (∥ c)", "relative_intensity": 84, "raman_active": false, "kinetic_energy": "Mg 75%, B 25%"}, {"frequency_cm-1": 376, "symmetry": "B2u (∥ b)", "relative_intensity": 90, "raman_active": false, "kinetic_energy": "Mg 63%, B 37%"}, {"frequency_cm-1": 779, "symmetry": "B1u (∥ c)", "relative_intensity": 21, "raman_active": false, "kinetic_energy": "B 99%", "motion": "stretches B–B"}, {"frequency_cm-1": 800, "symmetry": "B2u (∥ b)", "relative_intensity": 27, "raman_active": false, "kinetic_energy": "B 100%", "motion": "stretches B–B"}, {"frequency_cm-1": 895, "symmetry": "B1u (∥ c)", "relative_intensity": 39, "raman_active": false, "kinetic_energy": "B 98%", "motion": "stretches B–B"}, {"frequency_cm-1": 991, "symmetry": "B3u (∥ a)", "relative_intensity": 100, "raman_active": false, "kinetic_energy": "B 97%", "motion": "stretches B–B"}, {"frequency_cm-1": 1035, "symmetry": "Au", "relative_intensity": null, "raman_active": false, "kinetic_energy": "B 99%", "motion": "stretches B–B"}], "all_absorbing_lines_cm-1": [45, 168, 196, 202, 246, 324, 376, 416, 474, 506, 519, 539, 544, 581, 596, 601, 607, 612, 636, 702, 702, 708, 728, 738, 761, 779, 786, 793, 800, 817, 867, 895, 906, 920, 938, 966, 991, 1010], "their_relative_intensities": [48, 63, 21, 8, 84, 0, 90, 15, 9, 2, 1, 0, 1, 3, 1, 1, 3, 1, 2, 5, 0, 2, 5, 5, 2, 21, 2, 2, 27, 4, 0, 39, 5, 8, 1, 0, 100, 0]}, "ground_state": {"method": "r²SCAN", "program": "dft", "energy_above_hull_meV_per_atom": 0, "magnetic_order": "none"}, "notes_on_the_results": {"notes": ["The second strongest line, at 376 cm⁻¹, is 90% as strong as the strongest, so a small error could make them change places.", "The Born charges, as means over directions and each element's atoms, are 2.56 for Mg and −0.37 for B.", "The polar mode at 45 cm⁻¹ is so soft that a small error in the forces would move it far."]}, "run_times": {"this_property": ["r²SCAN DFPT Γ-point phonons, permittivity and Born charges with their ground state (32 atoms, 72 k-points, 288-point k-mesh for the field's response in a reduced basis): 10 min on 16 vCPUs (Intel Xeon).", "r²SCAN DFPT Γ-point phonons with their ground state (32 atoms, 256 k-points): 20 min on 16 vCPUs (Intel Xeon).", "Together these used 8.1 vCPU-hours."]}}